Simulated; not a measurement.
{"formula": "SrBSe3", "space_group": "P2_1/c", "property": "electric field gradients and quadrupole couplings", "method": {"name": "r²SCAN+rVV10", "program": "dft", "known_error": "In our tests on 74 crystals, 83 quadrupole couplings of various elements lay typically 10% from the measured ones, and within 25% four times in five, though small ones can be far off."}, "notes": ["The gradients are for atoms at rest. Vzz is the tensor's principal value of largest size. A coupling is the size of eQVzz/h, for the isotope's tabulated quadrupole moment Q (Stone, IAEA, INDC(NDS)-0833, 2021). A site's number counts its element's sites in the structure's order.", "The remaining notes are on the crystal's structure and ground state.", "The gap in r²SCAN+rVV10 is typically 20 to 30% too narrow, by our tests."], "caution": "Some of these results are doubtful; see the notes after them.", "values": {"sites": {"Sr": {"Vzz_1e21_V_per_m2": 3.82, "asymmetry": 0.42, "isotope": "87Sr", "quadrupole_coupling_size_MHz": 28.2, "highest_NQR_line_MHz": 4.62}, "B": {"Vzz_1e21_V_per_m2": 2.22, "asymmetry": 0.44, "Vzz_axis": "at 89° to its shortest bond (to Se)", "isotope": "11B", "quadrupole_coupling_size_MHz": 2.18, "highest_NQR_line_MHz": 1.12}, "Se1": {"Vzz_1e21_V_per_m2": -21.3, "asymmetry": 0.51}, "Se2": {"Vzz_1e21_V_per_m2": 19.1, "asymmetry": 1.0}, "Se3": {"Vzz_1e21_V_per_m2": 45.4, "asymmetry": 0.89}}}, "structure": {"cell": {"a": 7.917, "b": 7.022, "c": 11.69, "beta": 129.23}, "sites": [["Sr", "4e", 0.2258, 0.2137, 0.1373], ["B", "4e", 0.3125, 0.7265, 0.4998], ["Se", "4e", 0.1405, 0.5207, 0.3669], ["Se", "4e", 0.2595, 0.6726, 0.1298], ["Se", "4e", 0.4307, 0.1631, 0.4762]], "relaxed_in": "r²SCAN+rVV10", "starting_structure": "a calculated one from the Alexandria database"}, "ground_state": {"method": "r²SCAN+rVV10", "program": "dft", "energy_above_hull_meV_per_atom": 80, "magnetic_order": "none"}, "notes_on_the_results": {"notes": ["By Löwdin's projections, B's p orbital along the axis of Vzz holds 0.62 electrons, and the two across it 0.84 each on average. These counts move charge from anions to cations, so they compare only between sites with like neighbours, and to about 0.03 electron. In our tests such counts followed large changes of a gradient, but not always those of about 10%.", "Where the asymmetry is near 1, Vzz's sign and axis say little."]}, "run_times": {"this_property": ["r²SCAN+rVV10 single point with electric field gradients (20 atoms, 80 k-points): 17 s on 16 vCPUs (AMD EPYC).", "r²SCAN+rVV10 single point (20 atoms, 80 k-points): 22 s on 16 vCPUs (AMD EPYC).", "Together these used 10 vCPU-minutes."]}}